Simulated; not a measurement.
{"formula": "NbPd6In", "space_group": "P4/mmm", "property": "electric field gradients and quadrupole couplings", "method": {"name": "r²SCAN", "program": "our DFT code", "known_error": "In our tests on 74 crystals, 83 quadrupole couplings of various elements lay typically 10% from the measured ones, and within 25% four times in five, though small ones can be far off."}, "notes": ["The gradients are for atoms at rest. Vzz is the tensor's principal value of largest size. A coupling is the size of eQVzz/h, for the isotope's tabulated quadrupole moment Q (Stone, IAEA, INDC(NDS)-0833, 2021). A site's number counts its element's sites in the structure's order.", "Spin–orbit coupling is left out, which can move the gradients at and beside In. In our tests it moved some heavy elements' by next to nothing, and Bi's in Bi₂Se₃ by over half."], "caution": "Some of these results are doubtful; see the notes after them.", "values": {"sites": {"Nb": {"Vzz_1e21_V_per_m2": 0.85, "asymmetry": 0.0, "isotope": "93Nb", "quadrupole_coupling_size_MHz": 6.57, "highest_NQR_line_MHz": 1.1}, "Pd1": {"Vzz_1e21_V_per_m2": -8.93, "asymmetry": 0.0, "isotope": "105Pd", "quadrupole_coupling_size_MHz": 143, "highest_NQR_line_MHz": 42.8}, "Pd2": {"Vzz_1e21_V_per_m2": -6.92, "asymmetry": 0.0, "isotope": "105Pd", "quadrupole_coupling_size_MHz": 110, "highest_NQR_line_MHz": 33.1}, "Pd3": {"Vzz_1e21_V_per_m2": -8.75, "asymmetry": 0.26, "isotope": "105Pd", "quadrupole_coupling_size_MHz": 140, "highest_NQR_line_MHz": 41.4}, "In": {"Vzz_1e21_V_per_m2": 1.23, "asymmetry": 0.0, "Vzz_axis": "along c", "isotope": "115In", "quadrupole_coupling_size_MHz": 22.9, "highest_NQR_line_MHz": 3.82}}}, "structure": {"cell": {"a": 3.962, "c": 7.949}, "sites": [["Nb", "1a", 0, 0, 0], ["Pd", "1c", 0.5, 0.5, 0], ["Pd", "1d", 0.5, 0.5, 0.5], ["Pd", "4i", 0, 0.5, 0.2392], ["In", "1b", 0, 0, 0.5]], "relaxed_in": "r²SCAN", "starting_structure": "a calculated one from the Open Quantum Materials Database"}, "ground_state": {"method": "r²SCAN", "program": "our DFT code", "energy_above_hull_meV_per_atom": 0, "magnetic_order": "none"}, "notes_on_the_results": {"notes": ["By Löwdin's projections, In's p orbital along the axis of Vzz holds 0.72 electrons, and the two across it 0.68 each on average. These counts move charge from anions to cations, so they compare only between sites with like neighbours, and to about 0.03 electron. In our tests an imbalance of under 0.2 electron followed the gradient poorly.", "The gradient at Pd1, Pd2 and Pd3 is what is left of large parts that cancel. In our repeats of gradients over 0.3 × 10²¹ V/m² that passed our other checks, our DFT code's and VASP's sizes differed by over a quarter at 3 of 36 sites of Pd and 12 of 55 of Pt.", "At Nb, Pd1, Pd2 and Pd3, a coarser mesh of k-points may change the gradient by up to a quarter, or by 0.04 × 10²¹ V/m² where it is small."]}, "run_times": {"this_property": ["Our DFT code, r²SCAN single point with electric field gradients (8 atoms, 3,150 k-points): 16 s on 16 vCPUs (AMD EPYC).", "Our DFT code, r²SCAN single point with electric field gradients (8 atoms, 1,536 k-points): 29 s on 4 vCPUs (AMD EPYC).", "Our DFT code, r²SCAN single point (8 atoms, 810 k-points): 28 s on 4 vCPUs (AMD EPYC).", "Together these used 8.1 vCPU-minutes."]}}